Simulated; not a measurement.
{"formula": "Ag7PbP3S12", "space_group": "P2_1/c", "property": "relaxed structure and ground state", "method": {"name": "PBEsol", "program": "dft", "in_general": "The crystal is relaxed with density functional theory in a plane-wave PAW code, using PBEsol, a GGA functional, with spin. DFT starts from a learned potential's guess (PET-MAD or PET-OMat) where that lies near the starting structure, and from the starting structure too where the guess goes far. A few collinear magnetic orders are tried wherever a moment survives, and the relaxation keeps the starting symmetry unless such an order lowers it. All this is at 0 K, for perfectly ordered crystals, without zero-point energy, spin–orbit coupling, a Hubbard U or long-range dispersion forces.", "caveats": ["Spin–orbit coupling, which is left out, may narrow this gap. In our tests on 186 insulators with lead, pooled over methods from PBE and r²SCAN to hybrids and G₀W₀, it took 0.3 eV off the gap in the median, and up to 1.4."]}, "structure": {"cell": {"a": 10.679, "b": 9.756, "c": 20.991, "beta": 119.05}, "sites": [["Ag", "4e", 0.0232, 0.1092, 0.4254], ["Ag", "4e", 0.0355, 0.6072, 0.5636], ["Ag", "4e", 0.3252, 0.1138, 0.243], ["Ag", "4e", 0.3309, 0.7127, 0.0816], ["Ag", "4e", 0.3524, 0.6388, 0.9125], ["Ag", "4e", 0.381, 0.512, 0.5293], ["Ag", "4e", 0.3753, 0.1004, 0.752], ["Pb", "4e", 0.0694, 0.5256, 0.2843], ["P", "4e", 0.0267, 0.7463, 0.416], ["P", "4e", 0.3118, 0.7447, 0.7291], ["P", "4e", 0.3368, 0.2475, 0.4053], ["S", "4e", 0.0883, 0.2484, 0.6962], ["S", "4e", 0.1138, 0.2518, 0.0443], ["S", "4e", 0.1182, 0.2354, 0.3506], ["S", "4e", 0.14, 0.5602, 0.4348], ["S", "4e", 0.179, 0.601, 0.9592], ["S", "4e", 0.1938, 0.7114, 0.7815], ["S", "4e", 0.2393, 0.5825, 0.163], ["S", "4e", 0.2839, 0.5841, 0.6578], ["S", "4e", 0.3821, 0.0657, 0.8703], ["S", "4e", 0.4122, 0.2458, 0.0155], ["S", "4e", 0.4315, 0.0904, 0.3778], ["S", "4e", 0.4776, 0.2437, 0.1943]], "relaxed_in": "PBEsol", "starting_structure": "a measured one from the Crystallography Open Database", "before_relaxation": {"space_group": "P2_1/c", "cell": {"a": 10.74, "b": 9.899, "c": 21.078, "beta": 118.68}, "sites": [["Ag", "4e", 0.0198, 0.1054, 0.4298], ["Ag", "4e", 0.0321, 0.6089, 0.5712], ["Ag", "4e", 0.3215, 0.1099, 0.2414], ["Ag", "4e", 0.3365, 0.6953, 0.0858], ["Ag", "4e", 0.3581, 0.6426, 0.9187], ["Ag", "4e", 0.3824, 0.5097, 0.5307], ["Ag", "4e", 0.3886, 0.1053, 0.7566], ["Pb", "4e", 0.0662, 0.5434, 0.2809], ["P", "4e", 0.0272, 0.7434, 0.417], ["P", "4e", 0.3133, 0.7493, 0.732], ["P", "4e", 0.3305, 0.2486, 0.4052], ["S", "4e", 0.0863, 0.2434, 0.6935], ["S", "4e", 0.1126, 0.2418, 0.0444], ["S", "4e", 0.115, 0.2376, 0.3516], ["S", "4e", 0.1424, 0.567, 0.4332], ["S", "4e", 0.173, 0.6031, 0.9599], ["S", "4e", 0.1973, 0.7095, 0.7837], ["S", "4e", 0.2389, 0.5788, 0.1696], ["S", "4e", 0.286, 0.5947, 0.66], ["S", "4e", 0.3788, 0.0693, 0.8726], ["S", "4e", 0.4021, 0.2494, 0.0137], ["S", "4e", 0.4211, 0.092, 0.3771], ["S", "4e", 0.4795, 0.2376, 0.1927]]}}, "values": {"volume_Å3_per_atom": 20.78, "density_g_per_cm3": 5.0, "formation_energy_eV_per_atom": -0.23, "band_gap_eV": 1.54, "least_direct_gap_eV": 1.54, "magnetic_order": "none"}, "measured": ["The calculation began from the structure of COD 4344998 (Fan et al., Inorganic Chemistry, 2017, doi:10.1021/acs.inorgchem.6b02667)."], "notes_on_the_results": {"notes": ["Relaxed Ag₇PbP₃S₁₂: space group P2_1/c, 92 atoms in the primitive cell, 20.78 Å³ per atom, 5.00 g/cm³", "Neighbours: Ag1 and Ag3 have 4 S at 2.49 to 2.63 Å and 1 Ag at 2.83 to 2.87 Å [AgS₄, with angles of 91 to 124°]. Ag2 and Ag6 have 5 S (3 at 2.41 to 2.57 and 2 at 3.34 to 3.43 Å) and 2 Ag at 2.87 to 3.33 Å [more S from 3.60 Å]. Ag4 has 4 S at 2.52 to 2.74 Å and 1 Ag at 3.05 Å [AgS₄, with angles of 75 to 134°]. Ag5 has 4 S at 2.49 to 2.62 Å [AgS₄, with angles of 94 to 123°]. Ag7 has 5 S (3 at 2.47 to 2.50 and 2 at 3.06 to 3.19 Å) and 1 Ag at 2.83 Å [1 more S at 3.65 Å]. Pb has 8 S at 2.89 to 3.37 Å [1 more S at 3.82 Å]. P1, P2 and P3 have 4 S at 2.04 to 2.11 Å. S1 has 1 P at 2.06 Å, 2 Ag at 2.60 and 3.06 Å and 2 Pb at 2.92 and 3.31 Å. S2, S10 and S12 have 1 P at 2.04 to 2.05 Å and 2 Ag at 2.48 to 2.63 Å. S3 has 1 P at 2.04 Å, 2 Ag at 2.56 and 3.34 Å and 2 Pb at 3.09 and 3.27 Å. S4 and S9 have 1 P at 2.11 Å, 2 Ag at 2.41 to 2.50 Å and 1 Pb at 2.89 to 3.06 Å. S5, S7 and S11 have 1 P at 2.06 to 2.08 Å and 3 Ag at 2.48 to 2.67 Å. S6 has 1 P at 2.06 Å, 1 Ag at 2.53 Å (P–S–Ag 111°) and 2 Pb at 2.90 and 3.37 Å. S8 has 1 P at 2.09 Å and 5 Ag (3 at 2.43 to 2.74 and 2 at 3.19 to 3.40 Å). The shortest Ag–P distance is 3.23 Å, Pb–P 3.70 Å and Ag–Pb 3.85 Å.", "DFT ends in this structure both from the starting structure and from a learned potential's guess.", "Formation energy: −0.230 eV per atom, from fcc Ag (space group Fm-3m), fcc Pb (space group Fm-3m), black P (space group Cmce; measured enthalpies usually start from red P or else from white P, which lies higher) and orthorhombic S₈ (space group Fddd).", "Magnetism: no moments survive from a start with parallel spins.", "Band gap (PBEsol): 1.54 eV, direct, at the zone-boundary point k = (0.5, 0, 0). Spin–orbit coupling, which is left out, may narrow this gap. In our tests on 186 insulators with lead, pooled over methods from PBE and r²SCAN to hybrids and G₀W₀, it took 0.3 eV off the gap in the median, and up to 1.4. Here k is in the reciprocal axes of the conventional cell."]}, "run_times": {"this_calculation": ["The learned potential PET-MAD, first guess at the structure, which DFT may not use (92 atoms): 18 s on 4 vCPUs (Intel Xeon).", "PBEsol single point, 3 runs (92 atoms): from 35 s to 2.1 min (both of those: 8 k-points, spin-polarised) on 16 vCPUs, summing to 4.0 min.", "PBEsol relaxation, 2 runs (92 atoms): 48 s (4 k-points, 7 steps) and 3.0 min (8 k-points, 8 steps) on 16 vCPUs.", "PBEsol single point with band energies, 2 runs (92 atoms, 8 k-points): 62 s (bands at 17 k-points) and 2.8 min (bands at 39 k-points) on 16 vCPUs.", "Together these used 3.1 vCPU-hours."]}}